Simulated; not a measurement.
{"formula": "C7H3Br2N", "space_group": "C2/m", "property": "band gap", "method": {"name": "HSE06, without phonons or spin–orbit coupling, but for the values that name the coupling", "program": "dft", "known_error": "In our tests on crystals of molecules or rare-gas atoms, HSE06's gap was 2 to 4.6 eV narrower than our G₀W₀'s and 3.8 narrower than one measured band gap, though 0.3 above one edge of absorption."}, "notes": ["Coordinates of k are in the reciprocal axes of the conventional cell."], "values": {"band_gap_eV": 4.13, "gap_type": "indirect", "valence_top_at": "zone-boundary point k = (0, 1, 0)", "conduction_bottom_at": "zone-boundary point k = (1, 0, −0.5)", "least_direct_gap_eV": 4.18, "least_direct_gap_at": "zone-boundary point k = (0, 1, 0)", "band_gap_with_spin_orbit_eV": 4.12}, "structure": {"cell": {"a": 18.125, "b": 21.079, "c": 3.878, "beta": 101.48}, "sites": [["C", "4g", 0, 0.1122, 0], ["C", "4g", 0, 0.2447, 0], ["C", "4g", 0, 0.312, 0], ["C", "4i", 0.183, 0, 0.5837], ["C", "4i", 0.254, 0, 0.4824], ["C", "4i", 0.3938, 0, 0.2843], ["C", "8j", 0.0604, 0.1446, 0.9115], ["C", "8j", 0.06, 0.2103, 0.9124], ["C", "8j", 0.1402, 0.4425, 0.6656], ["C", "8j", 0.2095, 0.4429, 0.5672], ["H", "4g", 0, 0.0608, 0], ["H", "4i", 0.4478, 0, 0.2043], ["H", "8j", 0.1068, 0.1188, 0.8405], ["H", "8j", 0.1127, 0.3981, 0.7024], ["N", "4g", 0, 0.367, 0], ["N", "4i", 0.1253, 0, 0.669], ["Br", "8j", 0.1413, 0.256, 0.7959], ["Br", "8j", 0.2434, 0.1339, 0.514]], "relaxed_in": "r²SCAN+rVV10", "starting_structure": "a measured one from the Crystallography Open Database"}, "ground_state": {"method": "r²SCAN+rVV10", "program": "dft", "energy_above_hull_meV_per_atom": 361, "band_gap_eV": 3.36, "magnetic_order": "none"}, "notes_on_the_results": {"notes": ["The gap with spin–orbit coupling is HSE06's, less the 0.01 eV that the coupling takes from the gap in r²SCAN on this structure."]}, "run_times": {"this_property": ["HSE06 single point with band energies (52 atoms, 10 k-points, bands at 5 k-points): 59 s on 32 vCPUs (Intel Xeon).", "r²SCAN single point, 2 runs (52 atoms): 12 s (20 k-points) and 18 s (60 k-points) on 16 vCPUs (Intel Xeon).", "r²SCAN single point with band energies, 3 runs (52 atoms, 20 k-points): from 11 s (bands at 48 k-points) to 23 s (bands at 54 k-points) on 16 vCPUs, summing to 54 s.", "r²SCAN+SOC single point with band energies (52 atoms, 20 k-points, with a search for the band edges over many further k-points): 64 s on 16 vCPUs (Intel Xeon).", "Together these used 71 vCPU-minutes.", "Of these, the runs added for a study of the band edges with spin–orbit coupling (methods run: r²SCAN, r²SCAN+SOC) used 39 vCPU-minutes.", "A calculation may also rest on runs that weren't added for it."]}}